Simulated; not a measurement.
{"formula": "CoNi2GeH", "space_group": "P4/mmm", "property": "band gap", "method": {"name": "HSE06, without phonons or spin–orbit coupling", "program": "dft", "known_error": "In our tests HSE06 closed several narrow gaps, of up to 0.3 eV, and an optical one of 0.75 eV. A zero can also be false where the real crystal has a lower symmetry."}, "notes": ["The remaining notes are on the crystal's structure and ground state.", "r²SCAN can give a metal moments that are too large, or that the real one lacks, and can choose the wrong order.", "r²SCAN puts the magnetic metals Cr, Fe and Co too low in energy beside many of their compounds, so this crystal's energy above the hull may be too high."], "caution": "Some of these results are doubtful; see the notes after them.", "values": {"band_gap_eV": 0.0}, "structure": {"cell": {"a": 3.555, "c": 3.66}, "sites": [["Co", "1a", 0, 0, 0], ["Ni", "2e", 0, 0.5, 0.5], ["Ge", "1c", 0.5, 0.5, 0], ["H", "1b", 0, 0, 0.5]], "relaxed_in": "r²SCAN", "starting_structure": "a calculated one from the Open Quantum Materials Database"}, "ground_state": {"method": "r²SCAN", "program": "dft", "energy_above_hull_meV_per_atom": 39, "band_gap_eV": 0.0, "magnetic_order": "antiferromagnetic"}, "notes_on_the_results": {"notes": ["HSE06's state is the lower of two that were found with the d or f orbitals filled differently, by 3 meV per atom."]}, "run_times": {"this_property": ["HSE06 single point with band energies, 2 runs (10 atoms, 6×6×6 k-mesh, bands at 6 k-points, spin-polarised): 62 to 73 s each on 16 vCPUs (Intel Xeon).", "PBEsol+U single point, 4 runs (10 atoms, 3×3×3 k-mesh, spin-polarised): 4 to 16 s each on 4 vCPUs (AMD EPYC), summing to 31 s.", "PBEsol+U search for the lowest filling of the orbitals (10 atoms, 3×3×3 k-mesh, spin-polarised, light settings): 2.0 min on 4 vCPUs (AMD EPYC).", "PBEsol+U single point (10 atoms, 3×3×3 k-mesh, spin-polarised): 9 s on 4 vCPUs (AMD EPYC).", "Together these used 47 vCPU-minutes."]}}